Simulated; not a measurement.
{"formula": "LaFeO3", "space_group": "P4mm", "property": "magnetic ground state among collinear orders", "method": {"name": "r²SCAN+U (U = 2.5 eV on Fe)", "program": "dft", "known_error": "On oxides and halides with a U in our tests, it told rightly whether a magnet has a net moment or is an antiferromagnet in 158 of 184, missed measured ordered moments by 0.3 μB on average, and gave an order to 10 of 11 that really have none. Its competing phases and elements may have used any of our builds. Put on one zero, their energies agreed within 0.13 meV per atom in nine of ten, but about one magnetic run in fifty ended in another state."}, "notes": ["The moments are spins alone, and a site's is that within a sphere whose radius is about 0.4 of its atom's shortest bond.", "In our tests on oxides, the gap in r²SCAN with a U missed measured ones by 0.5 eV on average, and was about as often too wide as too narrow."], "caution": "Some of these results are doubtful; see the notes after them.", "values": {"magnetic_order": "antiferromagnetic", "kind_of_order_is_decided_in_this_method": true, "net_moment_μB_per_formula_unit": 0.0, "site_moments_μB": {"Fe": [3.85, -3.85]}, "list_of_orders": [{"order": "the ground state's order (spins opposed in all of the Fe–Fe pairs at 3.93 Å and all at 4.00 Å)", "energy_meV_per_magnetic_atom": -314}, {"order": "spins opposed in all of the Fe–Fe pairs at 3.93 Å and none at 4.00 Å", "energy_meV_per_magnetic_atom": -227}, {"order": "spins opposed in half of the Fe–Fe pairs at 3.93 Å and all at 4.00 Å", "energy_meV_per_magnetic_atom": -218}, {"order": "spins opposed in half of the Fe–Fe pairs at 3.93 Å and none at 4.00 Å", "energy_meV_per_magnetic_atom": -119}, {"order": "parallel spins", "energy_meV_per_magnetic_atom": 0}]}, "measured": ["Measured on LaFeO3 (orthorhombic perovskite, Pnma): saturation moment per atom 0.0088 μB (single crystal, in a saturating field, weak ferromagnetic moment of canted antiferromagnet, bulk).", "Measured on LaFeO3 (orthorhombic perovskite, Pnma): saturation moment per atom 0.0088 μB (single crystal, in a saturating field, weak ferromagnetic moment of canted antiferromagnet)."], "structure": {"cell": {"a": 3.918, "c": 3.948}, "sites": [["La", "1a", 0, 0, 0], ["Fe", "1b", 0.5, 0.5, 0.4708], ["O", "1b", 0.5, 0.5, 0.9615], ["O", "2c", 0.5, 0, 0.4462]], "relaxed_in": "r²SCAN+U (U = 2.5 eV on Fe)", "starting_structure": "a calculated one from the Open Quantum Materials Database"}, "ground_state": {"method": "r²SCAN+U", "program": "dft", "energy_above_hull_meV_per_atom": 69}, "notes_on_the_results": {"notes": ["By their coarse meshes of k-points, the list's energies can be several meV off.", "The crystal's relaxation moved far from the starting structure.", "The crystal lies 69 meV per atom above another structure of this formula, a measured one (COD 1561805) in space group Pnma.", "Spins are opposed in all of the Fe–Fe pairs at 3.92 Å and in all at 3.95 Å. The spins form alternating (111) layers, 2.3 Å apart. The pairs that O bridges at over 140° are Fe–O–Fe at 3.92 Å (174°) and 3.95 Å (180°), all opposed.", "This is the lowest state found from 11 collinear starts. The list's distances and energies, per Fe, are from rougher runs with fewer k-points, on the structure relaxed from parallel spins. With the two compared states relaxed and with the full k-points, this state lies 324 meV per Fe below parallel spins. The list leaves out further states, from −110 up."]}}